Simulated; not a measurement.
{"formula": "C8H16B2CaN4", "space_group": "Ccce", "property": "relaxed structure and formation energy", "method": {"name": "r²SCAN+rVV10", "program": "dft", "known_error": "On molecular and organic crystals with hydrogen in our tests, none with a Hubbard U, it put 14 formation energies 0.1 eV per atom below their measured enthalpies, and made volumes 5% too small, on average. Its competing phases and elements may have used one too. Put on one zero, their energies agreed within 0.13 meV per atom in nine of ten, but about one magnetic run in fifty ended in another state."}, "notes": ["The hull is built from a list of measured and predicted phases of these elements, in the same method. Most of those were relaxed by a learned potential and then loosely by DFT, which in a few left the potential's cell as it was.", "The formation energy leaves out zero-point energy, which matters with so much hydrogen.", "An organic compound can lie far above the hull and still keep, since its bonds change only over high barriers.", "The groups are judged by their atoms' distances, and leave out bonds to metals.", "A label such as C1 counts that element's sites, in the structure's order.", "Our list of phases has no other structure of this formula, so none was compared.", "The gap in r²SCAN+rVV10 is typically 20 to 30% too narrow, by our tests."], "structure": {"origin_choice": 2, "cell": {"a": 10.288, "b": 10.919, "c": 11.073}, "sites": [["Ca", "4a", 0, 0.25, 0.25], ["B", "8e", 0.2699, 0.25, 0.25], ["C", "16i", 0.0783, 0.0973, 0.5085], ["C", "16i", 0.0673, 0.0135, 0.6021], ["N", "16i", 0.0108, 0.0839, 0.4063], ["H", "16i", 0.1222, 0.0261, 0.6847], ["H", "16i", 0.1417, 0.1761, 0.5169], ["H", "16i", 0.1641, 0.1807, 0.8107], ["H", "16i", 0.2012, 0.1896, 0.1812]], "relaxed_in": "r²SCAN+rVV10", "before_relaxation": {"source": "a measured one from the Crystallography Open Database", "space_group": "Ccce", "origin_choice": 2, "cell": {"a": 10.599, "b": 11.123, "c": 11.203}, "sites": [["Ca", "4a", 0, 0.25, 0.25], ["B", "8e", 0.2543, 0.25, 0.25], ["C", "16i", 0.0681, 0.0994, 0.5132], ["C", "16i", 0.0701, 0.0049, 0.6032], ["N", "16i", 0.0073, 0.0837, 0.4167], ["H", "16i", 0.1123, 0.0107, 0.6776], ["H", "16i", 0.123, 0.1662, 0.5213], ["H", "16i", 0.1819, 0.1662, 0.7616], ["H", "16i", 0.1948, 0.2414, 0.1718]]}}, "values": {"formation_energy_eV_per_atom": -0.118, "energy_above_hull_meV_per_atom": 366, "cohesive_energy_eV_per_atom": 4.41, "band_gap_eV": 3.3, "gap_is_direct": true, "least_direct_gap_eV": 3.3, "density_g_per_cm3": 1.23, "volume_Å3_per_atom": 10.03, "magnetic_order": "none", "covalent_groups_of_non_metals_per_formula_unit": {"BH4": 2, "C4H4N2": 2}, "dimensions_of_bonding": 2, "is_polar": false, "nearest_neighbours_Å": {"C–H": 1.08, "B–H": 1.22, "C–N": 1.34, "Ca–H": 2.3}, "neighbours": {"Ca": "4 H at 2.30 Å and 4 N at 2.51 Å", "B": "4 H (2 at 1.22 and 2 at 1.23 Å)", "C1 and C2": "1 H at 1.08 Å, 1 N at 1.34 Å and 1 C at 1.39 Å (N–C–C 121°)", "N": "2 C at 1.34 Å (117° apart) and 1 Ca at 2.51 Å", "H1 and H2": "1 C at 1.08 Å", "H3": "1 B at 1.22 Å", "H4": "1 B at 1.23 Å and 1 Ca at 2.30 Å"}, "shortest_distances_of_other_pairs_Å": {"Ca–B": 2.78}, "lowest_mixture_of_other_formulas": [{"formula": "CH4", "space_group": "I-43m", "share_of_atoms": 0.645, "formation_energy_eV_per_atom": -0.258, "structure_is_from": "the Materials Project"}, {"formula": "BN", "space_group": "P6_3/mmc", "share_of_atoms": 0.129, "formation_energy_eV_per_atom": -1.409, "structure_is_from": "the Materials Project"}, {"formula": "CaCN2", "space_group": "R-3m", "share_of_atoms": 0.129, "formation_energy_eV_per_atom": -1.057, "structure_is_from": "the Materials Project"}, {"formula": "C", "share_of_atoms": 0.097}], "energy_above_that_mixture_meV_per_atom": 366}, "measured": ["Measured at 298 K: a = 10.599 Å, b = 11.123 Å and c = 11.203 Å (Kadota et al., Chemical Science, 2019; COD 1551036). The relaxed volume is 5.8% smaller. In the measured cell, the relaxed fractional coordinates put every atom but H within 0.17 Å of its measured place, and every H within 0.61 Å. A measured place of H is often rough, above all where it was found with X-rays, which hardly see H and put it too near the atom that it is bonded to. One Ca atom's 2 nearest B in the measured crystal lie at a mean of 2.70 Å, and in the relaxed one the same atoms lie at a mean of 2.78 Å. Either the calculation or the measurement may be at fault, since published coordinates are often much less sure than the cell."], "notes_on_the_results": {"notes": ["DFT reaches this structure both by itself and after a learned potential has taken the relaxation's first steps. No distortion of lower symmetry was looked for, except any that an order of spins or orbitals brings, so the crystal may be unstable against one.", "Its volume ends 6% smaller than in the measured structure from which it began. The calculation leaves out thermal and zero-point expansion.", "The strongest bonds, judged by their lengths, form layers, and the shortest contact between those is H–H at 2.23 Å. Between atoms other than H it is B–C at 3.49 Å.", "The formation energy is relative to fcc Ca, α-rhombohedral B, graphite, N₂ molecules and H₂ molecules.", "No moments survive from a start with parallel spins.", "The band gap is direct, at Γ."]}, "run_times": {"relaxation_and_ground_state": ["The learned potential PET-MAD, first guess at the structure, which DFT may not use (62 atoms): 30 s on 4 vCPUs (AMD EPYC).", "r²SCAN+rVV10 single point, 2 runs (62 atoms, 16 k-points, spin-polarised): 9 to 14 s each on 16 vCPUs (AMD EPYC).", "r²SCAN+rVV10 relaxation, 4 runs (62 atoms): from 15 s (72 k-points, 2 steps) to 23 s (16 k-points, 11 steps) on 16 vCPUs (AMD EPYC), summing to 74 s.", "r²SCAN+rVV10 single point with band energies, 2 runs (62 atoms, 16 k-points): 9 s (bands at 4 k-points) and 16 s (bands at 42 k-points) on 16 vCPUs (AMD EPYC).", "Together these used 35 vCPU-minutes."]}}